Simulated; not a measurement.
{"formula": "Nb6AuIn", "space_group": "Pm-3", "property": "orbital make-up of the electronic states", "method": {"name": "r²SCAN, with Löwdin's projections of the states", "program": "our DFT code", "known_error": "In our tests on 61 crystals, our DFT code and VASP agreed within 0.05 eV on a centre and 1 point on a share nine times in ten, but another choice of orbitals often changes a share by 10 to 60% of itself, and typically moves a centre by 0.1 eV, or by 0.3 for an early metal's d and 0.7 for a metal's p."}, "notes": ["Our DFT code projects the states on free atoms' orbitals, made orthogonal by Löwdin's method, and our own script averages over energy, so counts and shares are approximate.", "A shell's centre is the mean energy of the middle 80% of its filled states, over all its element's atoms, and its marks are the means around their 10% and 90% points. Its count includes its share of the bonds, so a formally empty shell has one too.", "Energies are from the Fermi level, and states are counted down to −12 eV, or −17 for Nb 4d, In 5s and In 5p. A shell may have gaps between its marks, so its centre is a mean and needn't be a level. Weight in a distant band can pull a mark far out, and the centre too.", "Densities of states are of both spins, and are converged to about 5%, except beside narrow peaks and in dips. Those at the Fermi level are averaged over about 0.1 eV, so beside a steep edge they take in its tail.", "The rest of the states lies in shells that aren't named, such as most elements' outer s, or in no orbital, as between the atoms. Most metals' empty p shells aren't projected on, so their neighbours' counts and shares take in part of that weight.", "These states are calculated without spin–orbit coupling, which would split Au 5d and In 5p."], "values": {"filled_shells": {"Nb 4d": {"electrons_per_atom": 4.3, "centre_eV": -1.89, "lower_mark_eV": -4.6, "upper_mark_eV": -0.3}, "Au 5d": {"electrons_per_atom": 9.4, "centre_eV": -5.65, "lower_mark_eV": -5.9, "upper_mark_eV": -4.2}, "In 5s": {"electrons_per_atom": 1.0, "centre_eV": -6.71, "lower_mark_eV": -7.6, "upper_mark_eV": -3.5}, "In 5p": {"electrons_per_atom": 2.3, "centre_eV": -2.83, "lower_mark_eV": -4.4, "upper_mark_eV": -1.1}}, "states_at_the_fermi_level_per_eV_per_atom": 1.5, "mean_states_per_eV_per_atom_in_ranges_from_the_fermi_level": {"−1.5 to 0 eV": 0.95, "−0.3 to 0 eV": 1.48, "0 to 0.3 eV": 1.28, "0 to 1.5 eV": 0.7}, "shares_at_the_fermi_level_percent": {"Nb 4d": 84, "Au 5d": 3, "In 5p": 3, "the rest": 9}, "states_at_the_fermi_level_per_eV_per_atom_of_its_element": {"Nb 4d": 1.69, "Au 5d": 0.39, "In 5s": 0.052, "In 5p": 0.34}}, "structure": {"cell": {"a": 5.259}, "sites": [["Nb", "6f", 0.2437, 0, 0.5], ["Au", "1a", 0, 0, 0], ["In", "1b", 0.5, 0.5, 0.5]], "relaxed_in": "r²SCAN", "starting_structure": "a calculated one, made by putting other elements into a structure from the Materials Project or the Crystallography Open Database and relaxing it with the learned potential PET-OMat"}, "ground_state": {"method": "r²SCAN", "program": "our DFT code", "energy_above_hull_meV_per_atom": 34, "magnetic_order": "none"}, "notes_on_the_results": {"notes": ["Within 1.5 eV of the Fermi level the density of states, per eV and atom and averaged over about 0.1 eV, is highest (1.57) at −0.15 eV. It stays above half of that from −0.33 to +0.53 eV. Within 1.5 eV of the Fermi level it is lowest (0.29) at +1.00 eV."]}, "run_times": {"this_property": ["Our DFT code, r²SCAN single point with density of states (8 atoms, 7×7×7 k-mesh, 13×13×13 k-mesh for the density of states): 23 s on 4 vCPUs (AMD EPYC)."]}}